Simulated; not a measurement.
{"formula": "BaHfSi3O9", "space_group": "P-6c2", "property": "point defect", "of": {"defect": "K on Ba's site"}, "method": {"name": "r²SCAN supercell at one k-point, searched from several starting structures in PBEsol, corrected for its size, and set against HSE06's band edges", "program": "VASP 6.6.1, with our DFT code for the band edges and the permittivity, and pydefect 0.10.1 for the correction", "known_error": "Twenty-four acceptors' levels were 0.26 eV from measured ones on average, and mostly too deep, and localised holes were up to 0.8 eV too deep; formation energies were 0.5 eV off for Schottky and Frenkel pairs, nearly all in halides, and a like calculation of neutral oxygen vacancies was 0.8 eV off."}, "notes": ["Charges from +1 to −1 were calculated, in a supercell of 84 atoms whose images lie 10.0 Å apart. There, at one mean-value k-point, away from Γ, VASP relaxed ten defect structures with PBEsol, and then, with r²SCAN, the best at each charge that the defect held. A relaxation stops, often at its first step in the second functional, once it is predicted to gain under 4 meV more in the first or 8 meV in the second, and that gain is counted. One that runs out of steps may have up to 50 meV left. The size correction (after Kumagai and Oba) uses a static permittivity of 8.5 to 8.9 by axis.", "The remaining notes are on the crystal's structure and ground state.", "The gap in r²SCAN is typically 20 to 30% too narrow, by our tests."], "caution": "Some of these results are doubtful; see the notes after them.", "structure": {"cell": {"a": 6.772, "c": 10.021}, "sites": [["Ba", "2a", 0, 0, 0], ["Hf", "2c", "1/3", "2/3", 0], ["Si", "6k", 0.4443, 0.0529, 0.25], ["O", "6k", 0.4202, 0.2827, 0.25], ["O", "12l", 0.0869, 0.4081, 0.1165]], "relaxed_in": "r²SCAN", "starting_structure": "a calculated one from the Materials Project"}, "values": {"host_band_gap_eV": 6.48, "stable_charges": [0, -1], "further_charges_may_be_stable": true, "transition_levels": [{"charges": "0/-1", "above_valence_band_eV": 1.33, "below_conduction_band_eV": 5.15, "kind": "hole localised at the defect"}], "formation_energy_with_fermi_level_at_valence_band_top_eV": {"0": 1.72, "-1": 3.04}, "formation_energy_with_fermi_level_in_mid_gap_eV": -0.19, "growth_for_these_energies": {"favours_the_defect": "most", "chemical_potentials_from_elements_at_0_K_eV": {"K": -3.1, "Ba": -6.35}, "in_equilibrium_with": ["O₂ gas at 1000 K and 1 bar", "solid HfSiO₄ from the Materials Project", "solid K₂HfSi₆O₁₅ (structure by analogy)", "solid K₂HfSi₃O₉ from OQMD"]}, "unpaired_electrons": {"0": 1, "-1": 0}, "capture_of_a_carrier": {"charge_before": 0, "captures": "electron", "zero_phonon_line_eV": 5.15, "relaxation_energy_eV": 1.48, "mean_phonon_energy_meV": 72, "huang_rhys_factor": 20.5, "classical_barrier_to_nonradiative_capture_eV": 2.28, "emission_peak_if_radiative_eV": 3.67, "emission_width_at_300_K_eV": 0.82}}, "ground_state": {"method": "r²SCAN", "program": "our DFT code", "energy_above_hull_meV_per_atom": 0, "magnetic_order": "none"}, "notes_on_the_results": {"notes": ["Aligned by the mean electrostatic potential, HSE06's valence-band top lies 0.81 eV below r²SCAN's, and its conduction-band bottom 0.36 eV above r²SCAN's, whose gap is 5.31 eV with the supercell's settings. These values leave out spin–orbit coupling, which hardly changes the ground state's gap. Unless it is said below, a deep level stays put while those edges move, so its depth changes by that edge's shift.", "At the level (0/−1) the hole is localised on a single O (one with 1 Hf, 1 K and 1 Si neighbours). Its energy is taken from the orbital that it empties, in the distorted cell with that orbital filled, since r²SCAN would spread it out, and moves with the valence-band top from r²SCAN to HSE06. It isn't known whether the defect can turn positive, since no starting structure put a second hole into the first one's distortion.", "At a charge of −1, it has 6 O at 2.87 Å, where Ba had 6 O at 2.78 Å. At a charge of 0 the defect has the localised hole. 77% of its orbital is on one O, with 10% on another O nearby. The first O's bond to Si, of 1.60 Å, lengthens by 0.07 Å, its bond to Hf, of 2.02 Å, lengthens by 0.24 Å, and its bond to K, of 2.88 Å, lengthens by 0.06 Å.", "At a charge of 0 the defect can capture an electron from the conduction-band bottom, which frees 5.15 eV. The atoms then move, by 3.4 amu^½ Å in mass-weighted distance, and give 1.48 eV to phonons, so the emission peaks at 3.67 eV. Of that relaxation, 0.42 eV is the correction for the cell's size, mostly for the ions' polarisation beyond it. The motion and its forces are only those within the cell. By the forces that set off that motion, the phonons' mean energy is 72 meV, and so the Huang–Rhys factor is 20. That makes the band 0.77 eV wide at half its height in the cold, and 0.82 eV at 300 K. The two states' parabolas cross 2.3 eV up, which is the classical barrier to capture without light. Any error in HSE06's gap passes into these energies. Stiff modes rule the phonons' mean energy, so the Huang–Rhys factor is a lower bound. The electron is taken from its band's edge, though by this method it first traps itself in this crystal, by 0.24 eV, which would lower the zero-phonon line by as much. In our tests in GaN, this method's emission peaks were 0.15 to 0.9 eV too low.", "By this method a hole also traps itself in the perfect crystal, by 0.79 eV, so no more than the rest of its depth binds it to the defect.", "With the Fermi level at the valence-band top, the formation energy is 4.40 eV at a charge of +1. By these runs that charge is never stable, and in a larger cell the defect may not keep it.", "O₂ is taken as no richer than at 1000 K and 1 bar, and all else is at 0 K. With the Fermi level less than 3.43 eV below the conduction-band bottom its energy is below zero, so it would form until it had pushed the Fermi level back.", "Only the nearest neighbours are listed, so longer bonds may be left out. HSE06 often makes so wide a gap too narrow, by a few tenths of an eV or, in the widest, by over 2 eV, so levels may lie further from one edge or both than is given, and one just inside the true gap may be missed. The edges' error also passes into the formation energies of charged states, and of those with a shallow or localised carrier."]}, "run_times": {"this_property": ["Our DFT code, r²SCAN single point (28 atoms, 48 k-points): 12 s on 4 vCPUs (AMD EPYC 9R45).", "Our DFT code, HSE06 single point with band energies (28 atoms, 18 k-points, bands at 1 k-point): 69 s on 16 vCPUs (AMD EPYC).", "Our DFT code, r²SCAN single point with band energies (28 atoms, 75 k-points, bands at 4 k-points): 25 s on 4 vCPUs (AMD EPYC).", "Our DFT code, r²SCAN DFPT Γ-point phonons, permittivity and Born charges with their ground state (28 atoms, 48 k-points, further k-points of its own for the field's response): 93 s on 16 vCPUs (AMD EPYC).", "pydefect, finite-size charge corrections, 14 runs: 2 to 4 s each on 4 vCPUs (AMD EPYC), summing to 34 s.", "Its runs, timed or not, include those on the perfect crystal, and any on an element, but not those behind its hull of competing phases."]}}